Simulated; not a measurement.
{"formula": "Sc2ZrAl5", "space_group": "I4/mmm", "property": "a calculation that gave no result", "of": {"calculation": "magnetocrystalline anisotropy", "settings": {"functional": "r2SCAN", "self-consistent": false}}, "method": {"name": "magnetocrystalline anisotropy, for the crystal as relaxed in r²SCAN", "program": "dft"}, "caution": "The crystal's structure or ground state is in some doubt; see the notes after the results.", "structure": {"cell": {"a": 4.104, "c": 17.201}, "sites": [["Sc", "4e", 0, 0, 0.2392], ["Zr", "2a", 0, 0, 0], ["Al", "2b", 0, 0, 0.5], ["Al", "8g", 0, 0.5, 0.1228]], "relaxed_in": "r²SCAN", "starting_structure": "a calculated one from the Alexandria database"}, "ground_state": {"method": "r²SCAN", "program": "dft", "energy_above_hull_meV_per_atom": 54, "magnetic_order": "ferromagnetic", "kind_of_order_is_decided_in_this_method": false}, "notes_on_the_results": {"notes": ["The anisotropy is not settled, since the spins' response to spin–orbit coupling could not be solved.", "The remaining notes are on the crystal's structure and ground state.", "The magnetic order is undecided, since the lowest states are too close to rank with confidence. DFT often gives a metal weak moments that the real one lacks, so this one's may not be real."]}, "run_times": {"this_calculation": ["r²SCAN single point with force-theorem magnetic anisotropy, stopped by an error (8 atoms, 243 k-points, spin-polarised): 12 s on 16 vCPUs (AMD EPYC)."]}}